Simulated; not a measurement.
{"film": "amorphous In–Ga–Zn oxide (In:Ga:Zn = 1:3:2)", "defect": "one H in an oxygen vacancy", "method": "Plane-wave PAW DFT in VASP 6.6.1, with the potentials In_d, Ga_d_GW, Zn, O and H, at 450 eV, in a periodic amorphous cell of about 72 metal atoms, made self-consistent at the one k-point (¼, ¼, ¼). Each run begins with a rough one in PBEsol, which in a charged cell gives a BRMIX warning, as it starts from neutral atoms. Every run is a single point at a structure that r²SCAN relaxed in our DFT code, in a cell that a learned potential had quenched. A defect's structure is a minimum from a search about one site. It needn't be the lowest there, nor its charge the stable one. The cell has one defect for about 100 O, and a uniform background cancels any charge. Its O are matched to the perfect film's by the least movement, which also names any vacant site, and a distance from the defect is from the nearest of that site and its H. r²SCAN and LAK are meta-GGAs, and HSE06 is a screened hybrid. A shift is a core electron's binding energy, as XPS sees it, less its element's mean in the perfect cell. An initial-state shift has no hole, and is that of the depth of r²SCAN's 1s level, for the metals too. A shift with the hole comes from the cost in total energy of taking an electron from one atom's O 1s, In 3d, Ga 2p or Zn 2p shell and out of the cell, while the valence electrons relax, without spin, and the atoms and the other core electrons are held. That cost less the 1s level's depth is set against its mean over eight O, or two atoms of that metal, drawn at random from the perfect cell, and the difference is added to the initial-state shift. A defect's cell is aligned with the perfect one on the levels of the half of the atoms that lie furthest from the defect. The atoms described are any hydroxyl's O, the nearest metal to any H on metal and, where electrons are trapped, the nearby metal or pair of metals whose spheres gain most s electrons in r²SCAN. Beside an H, those must also match the metals that hold the electrons in our DFT code. If that leaves no O or no metal, the most changed one is added, which is that within 4 Å whose 1s level the defect moves most, up or down. In, Ga and Zn count as bonded to O within 2.65, 2.35 and 2.5 Å, and to H within 2.45, 2.2 and 2.25, and H to O within 1.3.", "film's_making": "The film is modelled by 8 cubic, periodic and stoichiometric cells of 168 atoms, with no surface and no hydrogen of their own. A learned potential cooled each from a melt, at 10 K/ps from 1,900 to 700 K, at no pressure. r²SCAN relaxed the cells to zero pressure, though a cube keeps a shear stress of about 1 GPa, and aged them: it put a vacancy (neutral, and +2) or a proton at each O, or a hydride beside each metal atom, relaxed, undid that and relaxed again, and kept any form that was over 0.04 eV lower with no O–O or metal–metal bond. A wider search can still find lower ones. A sputtered or ALD film isn't made so, and its structure may differ.", "known_errors": "An initial-state shift can have the wrong sign beside a defect: in our first 450 or so defects, r²SCAN's hole added 0.4 to 1.0 eV at a hydroxyl, and took 0.3 to 1.0 eV from a metal with trapped electrons, 0.2 ± 0.1 from a hydride's metal and 0.1 ± 0.2 from an O beside a vacancy. Beside a charged defect that was alone, with no free carriers, the shifts would be roughly 0.2 eV higher for each positive charge and lower for each negative one, which can be 100% of them, and that isn't added. The few drawn atoms leave the zero of the shifts with a hole unsure by about 0.04 eV, or 8% of a shift of 0.5 eV. In five defects' cells, a cutoff of 600 eV or four k-points moved r²SCAN's shifts by at most 0.01 eV, or 2% of their mean size. Between gases, such shifts were within about 5% of those of PySCF with all electrons, though each metal had only two or three gases. No larger cell was tried, and no second code has repeated a film.", "lab_check": "Against hydroxyls' measured O 1s shifts in eight crystalline hydroxides and oxyhydroxides, r²SCAN's were 14% (0.16 eV) off on average, mostly too small, which passes our bar of 25%. LAK's and HSE06's were 12% off. In amorphous InGaZnO₄, ZnGa₂O₄ and ZnAl₂O₄, seven separations of O 1s from a metal's line, less the same in that metal's own oxide, were 92% (0.23 eV) off in r²SCAN, which misses that bar, though the sources themselves scatter by 0.1 to 0.3 eV. The shifts of metal–metal bonds in GaSe and InSe had the right sign and were 33% too small, but are too few for a test. No shift at a vacancy or a hydride was checked.", "series": "XPS shifts: single H atoms in oxygen vacancies in amorphous In–Ga–Zn oxide (In:Ga:Zn = 1:3:2)", "cell": {"name": "cell 1, site 87, from a later search", "atoms_with_no_defect": "In12 Ga36 Zn24 O96", "side_Å": 12.82, "film's_density_g/cm³": 5.48}, "charge": "−1", "hydrogen_is": "H on metal", "metals_about_the_vacant_site_in_the_perfect_film": "In2GaZn", "atoms_within_4_Å_of_the_defect_or_described_below,_by_their_numbers_in_this_cell,_xyz_in_Å": "the vacant site: 1.48 -1.94 -0.37; H 167: 0.00 0.00 0.00; In 3: -1.13 1.18 0.72; In 9: 2.40 -0.73 -1.33; In 8: 2.83 -2.93 0.52; Zn 60: -0.53 -1.77 1.03; Ga 16: 0.58 -3.77 -1.34; O 117: -0.80 -2.67 -0.70; O 153: 0.96 0.38 -2.30; O 134: 1.14 -4.38 0.35; O 166: 1.10 -1.21 2.10; O 96: -2.08 -0.65 1.53; O 139: 2.28 -3.84 -2.16; Ga 22: 1.37 0.61 2.46; O 91: -0.26 1.46 2.63; O 76: -0.35 3.00 0.05; O 147: 2.23 1.68 1.17; Zn 69: 0.45 2.22 -2.20; O 148: 0.41 -2.24 -3.37; O 142: -1.87 -0.61 -2.53; O 125: -2.97 1.18 -0.38; O 106: 4.64 -1.49 0.16; Ga 29: -0.18 -0.49 -3.37; O 123: 3.20 -1.25 -3.30; Ga 44: 1.42 3.21 0.45; Ga 39: -2.63 1.01 -2.19; O 116: 2.78 -3.38 2.63; Zn 48: 2.31 -2.80 -3.83; Ga 42: -2.24 -2.30 -1.81; Ga 37: 1.08 -2.77 3.24; O 140: 4.28 -4.40 0.20; O 110: -1.39 2.16 -2.79; O 118: -0.62 -3.25 2.51; O 98: 1.93 3.07 -1.32; O 131: 4.10 0.76 -1.28", "about_this_form": ["Its H is bonded as at charge +1, and metals nearby trap the two further electrons. Except in Ga-rich films with no In, such forms nearly always lie over their site's form at +1 in HSE06, even with the Fermi level at the conduction edge."], "atoms": [{"line": "O 1s of atom 106", "is": "the most changed O within 4 Å", "neighbours_(and_how_many_O_each_metal_has)": "Ga at 1.79 Å (4 O), Ga at 1.96 Å (5 O), In at 2.33 Å (4 O)", "from_the_defect_Å": 3.23, "in_the_perfect_film": "Ga at 1.84 Å (4 O), Ga at 2.03 Å (5 O), In at 2.40 Å (5 O), In at 2.61 Å (5 O)", "moved_from_there_Å": 0.31, "initial-state_shift_in_r²SCAN_eV": -0.38, "of_which_the_change_from_the_perfect_film_eV": -0.52, "shift_with_the_hole_eV": {"r²SCAN": -0.49, "LAK": -0.49, "HSE06": -0.5}}, {"line": "In 3d of atom 3", "is": "the nearest metal to an H on metal", "neighbours": "O at 2.09, 2.12, 2.14 and 2.22 Å; H at 1.79 Å; nearest metal Zn at 3.03 Å", "from_the_defect_Å": 1.79, "in_the_perfect_film": "O at 2.06, 2.10, 2.12, 2.16 and 2.32 Å; nearest metal Zn at 2.96 Å", "moved_from_there_Å": 0.66, "initial-state_shift_in_r²SCAN_eV": -0.13, "of_which_the_change_from_the_perfect_film_eV": -0.53, "shift_with_the_hole_eV": {"r²SCAN": -0.27, "LAK": -0.25, "HSE06": -0.29}}, {"line": "In 3d of atom 9", "is": "a metal with a share of the trapped electrons", "neighbours": "O at 2.05, 2.19 and 2.27 Å; nearest metal In at 2.91 Å", "from_the_defect_Å": 1.8, "in_the_perfect_film": "O at 2.04, 2.06, 2.11, 2.14 and 2.61 Å; nearest metal Ga at 2.94 Å", "moved_from_there_Å": 0.34, "s_electrons_gained_in_r²SCAN": 0.17, "initial-state_shift_in_r²SCAN_eV": 0.15, "of_which_the_change_from_the_perfect_film_eV": -0.1, "shift_with_the_hole_eV": {"r²SCAN": -0.47, "LAK": -0.44, "HSE06": -0.51}}, {"line": "In 3d of atom 8", "is": "a metal with a share of the trapped electrons", "neighbours": "O at 2.08, 2.16, 2.24 and 2.33 Å; nearest metal In at 2.91 Å", "from_the_defect_Å": 1.9, "in_the_perfect_film": "O at 2.03, 2.08, 2.10, 2.19 and 2.40 Å; nearest metal Ga at 2.93 Å", "moved_from_there_Å": 0.3, "s_electrons_gained_in_r²SCAN": 0.07, "initial-state_shift_in_r²SCAN_eV": 0.16, "of_which_the_change_from_the_perfect_film_eV": 0.27, "shift_with_the_hole_eV": {"r²SCAN": -0.35, "LAK": -0.35, "HSE06": -0.4}}], "other_atoms_within_4_Å": {"columns": "the atom (and its neighbours), its distance from the defect in Å, its initial-state shift in r²SCAN, and the change in that from the perfect film, in eV", "rows": ["Zn 60 (4 O and 1 H, was 5 O) 2.11 0.14 0.20", "Ga 16 (4 O, was 6 O) 2.25 -0.03 0.42", "O 117 (Ga2Zn) 2.42 0.21 0.49", "O 153 (InGaZn) 2.52 -0.51 -0.30", "O 134 (InGaZn, was InGaZn2) 2.56 -0.30 0.23", "O 166 (Ga2Zn) 2.60 -0.02 0.31", "O 96 (In2GaZn, was InGaZn) 2.66 -0.16 -0.22", "O 139 (Ga2Zn) 2.73 -0.09 0.23", "Ga 22 (4 O) 2.88 0.01 0.09", "O 91 (InGaZn) 3.02 -0.32 -0.13", "O 76 (InGaZn, was InGaZn2) 3.02 -0.23 -0.49", "O 147 (InGa2) 3.03 0.39 -0.23", "Zn 69 (4 O, was 5 O) 3.16 -0.48 0.16", "O 148 (Ga2Zn, was Ga3Zn) 3.20 0.09 -0.03", "O 142 (Ga3) 3.21 0.45 0.09", "O 125 (In2Ga) 3.22 0.15 -0.05", "Ga 29 (4 O) 3.41 0.09 -0.10", "O 123 (InGaZn) 3.47 -0.58 -0.33", "Ga 44 (4 O) 3.54 -0.08 -0.20", "Ga 39 (4 O) 3.57 -0.19 0.02", "O 116 (InGa2Zn) 3.57 0.13 -0.08", "Zn 48 (4 O) 3.67 -0.13 -0.08", "Ga 42 (4 O) 3.68 0.32 0.22", "Ga 37 (5 O) 3.73 0.39 0.05", "O 140 (InGaZn) 3.77 -0.38 -0.25", "O 110 (InGaZn) 3.79 -0.08 -0.02", "O 118 (Ga2Zn2) 3.80 0.42 0.14", "O 98 (Ga2Zn) 3.86 -0.34 0.01", "O 131 (In2Ga2) 3.88 0.08 -0.34"]}, "initial-state_shifts_in_r²SCAN_of_the_cell's_95_O": {"mean_change_from_the_perfect_film_of_the_20_within_4_Å_eV": -0.07, "greatest_eV": {"here": 0.83, "at_the_same_sites_in_the_perfect_film": 0.79}, "number_over_+0.8_eV": {"here": 2, "at_the_same_sites_in_the_perfect_film": 0}}, "rough_addition_to_the_shifts_beside_the_defect_if_it_were_alone,_with_no_background_or_free_carriers,_as_a_point_charge_in_the_film's_calculated_static_permittivity_eV": -0.23, "mean_seconds_for_one_hole_on_16_vCPUs,_with_the_last_two_starting_from_r²SCAN's_orbitals": {"the start in PBEsol": 273, "r²SCAN": 459, "LAK": 562, "HSE06": 3196}, "run_times": ["r²SCAN ground state, with core levels and field gradients, in VASP, 2 runs (168 atoms): 680 to 764 s each on 16 vCPUs (AMD EPYC).", "single points with a core hole in r²SCAN, then LAK, then HSE06, in VASP, 4 runs (168 atoms): 3,643 to 5,229 s each on 16 vCPUs (AMD EPYC).", "LAK ground state, with core levels and field gradients, in VASP (168 atoms): 1,167 s on 16 vCPUs (AMD EPYC).", "HSE06 ground state, with core levels and field gradients, in VASP (168 atoms): 2,774 s on 16 vCPUs (Intel Xeon)."]}